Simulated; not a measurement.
{"formula": "AuInSnS3", "space_group": "Cmcm", "property": "refractive index and optical absorption", "method": {"name": "r²SCAN by independent particles, moved to HSE06's gap, without excitons, local fields, phonons or spin–orbit coupling", "program": "dft", "known_error": "In our tests on 54 crystals with direct gaps over 1.2 eV, it missed the refractive index measured below the gap by 3% on average, while Abbe numbers were about a quarter too high, and absorption near the edge was often only half the measured."}, "notes": ["If p, d or f levels of Au form a band edge, spin–orbit coupling mixes them, which can shrink the spread between polarisations.", "The onsets share the error of HSE06's gap. In our tests on 150 semiconductors to which it gave 1 to 4 eV, HSE06 missed the measured gap by 0.3 eV on average, and was up to about 1 eV too narrow in ionic ones."], "caution": "Some of these results are doubtful; see the notes after them.", "structure": {"cell": {"a": 3.842, "b": 14.207, "c": 10.196}, "sites": [["Au", "4c", 0, 0.3435, 0.25], ["In", "4a", 0, 0, 0], ["Sn", "4c", 0, 0.6844, 0.25], ["S", "4c", 0, 0.0548, 0.25], ["S", "8f", 0, 0.3747, 0.0248]], "relaxed_in": "r²SCAN", "starting_structure": "a calculated one from the Open Quantum Materials Database"}, "values": {"refractive_index_at_long_wavelengths": 3.16, "electronic_permittivity": 9.98, "refractive_index_at_589_nm": 3.99, "refractive_index_at_589_nm_by_polarisation": {"along a": 4.06, "along b": 4.02, "along c": 3.9}, "birefringence_at_long_wavelengths": 0.183, "birefringence_at_589_nm": 0.166, "abbe_number": null, "onset_of_direct_absorption_at_1_per_μm_eV": 1.44, "onset_above_band_gap_eV": 0.12, "onset_of_direct_absorption_at_10_per_μm_eV": 2.23, "direct_absorption_at_589_nm_per_μm": 4.5, "efficiency_of_an_ideal_solar_cell_0.5_μm_thick_by_direct_absorption_percent": 25.1}, "ground_state": {"method": "r²SCAN", "program": "dft", "energy_above_hull_meV_per_atom": 23, "magnetic_order": "none"}, "notes_on_the_results": {"notes": ["Every transition is moved up by 0.37 eV, which makes the least direct gap 1.41 eV, as in HSE06. The band gap in HSE06 is 1.32 eV, and without phonons nothing is absorbed between the two.", "The transition across r²SCAN's least direct gap, at Γ, is allowed: its Kane energy 2|p|²/m is 1.22 eV, as a mean over polarisations (0.00 along a, 3.7 along b and 0.00 along c).", "Some polarisation reaches 1 per μm at 1.41 eV, and at 2.01 eV all of them do, a spread of 0.59 eV. By axis, it is first reached at 2.01 eV along a, 1.41 eV along b and 2.00 eV along c.", "Up to 8 eV, the mean ε₂, smoothed, has peaks of 11 at 2.7 eV and 15 at 4.5 eV.", "Light of 589 nm lies above the direct gap, so the index there is the real part of a complex one, which we haven't tested and which can change fast with the wavelength. The mean index rises by 0.5187 from 656 to 486 nm, for an Abbe number of 5.8, which doesn't count, since the crystal absorbs at or near those wavelengths.", "Sunlight (AM1.5G) offers 35.4 mA/cm² above the band gap of 1.32 eV, of which a film 500 nm thick on a mirror, with no reflection at its front, absorbs 26.8 by direct transitions. With only the radiative loss of a perfect absorber with that gap, a film's efficiency would be 25.1%.", "Spin–orbit coupling, which is left out, narrows the band gap by 0.05 eV, but hardly changes the least direct one.", "The remaining notes are on the crystal's structure and ground state.", "At its size, the gap in r²SCAN is typically 20 to 40% too narrow, by our tests, and can be under half the real one."]}, "run_times": {"this_property": ["HSE06 single point with band energies (12 atoms, 81 k-points, bands at 5 k-points): 57 s on 16 vCPUs (AMD EPYC).", "r²SCAN single point with independent-particle optics, 2 runs (12 atoms, 120 k-points): 22 s (1 k-point for the optics, 18 empty bands) and 7.3 min (52 empty bands) on 4 vCPUs (AMD EPYC).", "Together these used 46 vCPU-minutes."]}}